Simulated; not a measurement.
{"formula": "TiVO4", "space_group": "I4_1md", "property": "electronic permittivity and Born charges", "method": {"name": "HSE06 perturbation theory, with the ions held, on the structure from r²SCAN+U (U = 1.4 eV on Ti and 1 eV on V), in its magnetic order", "program": "dft", "known_error": "In our tests of HSE06 on 15 magnetic insulators, beside four in which it gave no value or didn't finish, the electronic permittivity was typically 6% from the measured one, and no crystal's mean error was much over 10%, except in two compounds of Eu, whose values were 20 and 51% too high."}, "notes": ["The indices and the reflectance, at normal incidence, hold well below the gap and above the vibrations, and the polarisability is by Clausius and Mossotti's relation. A single permittivity is a mean over directions, and the single index and the reflectance follow from the mean electronic permittivity. The principal indices are listed lowest first, and the birefringence is their spread.", "Tensors have x along a and y in the plane of a and b, and a Born tensor is that of the atom at its site's listed position, with a row for each direction of the field. An element's sites are numbered in the structure's order.", "The structure's stability wasn't tested in HSE06.", "The remaining notes are on the crystal's structure and ground state.", "r²SCAN+U can choose the wrong magnetic order, or give one to a crystal that really has none.", "A U can give moments to a compound with one d electron that really has none, as it does the metal SrVO₃, and VO₂, whose ions really pair."], "caution": "Some of these results are doubtful; see the notes after them.", "structure": {"cell": {"a": 6.401, "c": 5.936}, "sites": [["Ti", "4a", 0, 0, 0], ["V", "4a", 0, 0, 0.4961], ["O", "8b", 0, 0.1953, 0.2466], ["O", "8b", 0, 0.2046, 0.7482]], "relaxed_in": "r²SCAN+U (U = 1.4 eV on Ti and 1 eV on V)", "starting_structure": "a calculated one from the Alexandria database"}, "values": {"electronic_permittivity": 6.84, "refractive_index": 2.61, "principal_refractive_indices": [2.603, 2.603, 2.637], "birefringence": 0.034, "reflectance_below_the_gap": 0.2, "electronic_polarisability_Å3_per_formula_unit": 9.59, "electronic_permittivity_tensor": [[6.78, 0, 0], [0, 6.78, 0], [0, 0, 6.96]], "born_charges_e": [{"site": "Ti", "mean": 6.76, "tensor": [[7.25, 0, 0], [0, 5.7, 0], [0, 0, 7.32]]}, {"site": "V", "mean": 6.43, "tensor": [[8.29, 0, 0], [0, 4.92, 0], [0, 0, 6.07]]}, {"site": "O1", "mean": -3.17, "tensor": [[-1.37, 0, 0], [0, -4.72, -0.1], [0, -0.03, -3.43]]}, {"site": "O2", "mean": -3.42, "tensor": [[-1.41, 0, 0], [0, -5.59, 0.12], [0, 0.01, -3.27]]}]}, "ground_state": {"method": "r²SCAN+U", "program": "dft", "energy_above_hull_meV_per_atom": 21, "magnetic_order": "ferromagnetic", "kind_of_order_is_decided_in_this_method": false}, "notes_on_the_results": {"notes": ["Where the gap without exact exchange is narrow or closed, as it is here, HSE06's electronic permittivity can be far off.", "The remaining notes are on the crystal's structure and ground state.", "Another structure of this formula, one from Alexandria in space group C2/m, lies 16 meV per atom below the crystal.", "The magnetic order is undecided, since the lowest states are too close to rank with confidence.", "The gap depends on the order: in r²SCAN+U and on the same k-points, another state, with opposed spins and no net moment, has a gap that is 0.22 eV wider."]}, "run_times": {"this_property": ["HSE06 single point (12 atoms, 4×4×4 k-mesh, spin-polarised): 55 s on 16 vCPUs (AMD EPYC).", "HSE06 DFPT permittivity and Born charges with their ground state (12 atoms, 4×4×4 k-mesh, further k-points of its own for the field's response, spin-polarised): 3.6 min on 16 vCPUs (AMD EPYC).", "Together these used 73 vCPU-minutes."]}}